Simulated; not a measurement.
{"formula": "C6H14ClEuN10O7", "space_group": "P-1", "property": "Mössbauer parameters", "of": {"nucleus": "151Eu"}, "method": {"name": "r²SCAN+rVV10", "program": "dft", "known_error": "In our tests its isomer shifts missed 26 measured ones by 1.3 mm/s on average, of a range of 14."}, "notes": ["The parameters are for atoms at rest. Velocities are for the γ ray of 21.54 keV. The coupling is eQVzz, for the ground level's tabulated quadrupole moment Q of +903 mb (Stone, IAEA, INDC(NDS)-0833, 2021).", "The isomer shift is against EuF₃, from the density at the nucleus by a straight line that is fitted to the measured shifts of 26 sites. It spreads the shifts of Eu(II) about half as widely again as they are measured. For Eu(III) it has held only in oxides and a fluoride. Beside Cl and Br, r²SCAN left that ion partly divalent, and its shift 4 mm/s too low. We haven't compared this nucleus's calculated couplings with measured ones.", "Spin–orbit coupling is left out, which can move the gradients at and beside Eu. In our tests it moved some heavy elements' by next to nothing, and Bi's in Bi₂Se₃ by over half.", "The gradients are those of the magnetic state, whose order, uneven filling of the orbitals or slight distortion can give a site a gradient or an asymmetry that the structure's symmetry forbids.", "The remaining notes are on the crystal's structure and ground state.", "r²SCAN puts Eu's filled 4f levels too high, which narrows the gap of a compound of divalent Eu or closes it, and its volume can be 5% too small. It also binds trivalent Eu too weakly, by about 0.6 eV for each Eu atom beyond its usual error, in our test against measurement.", "Beside the open 4f shell of trivalent Ce, Eu or Yb, the gap in r²SCAN+rVV10 usually opens at the 4f levels, and was 4 to 8 times too narrow in our tests on five oxides.", "r²SCAN+rVV10 can choose the wrong magnetic order, or give one to a crystal that really has none."], "caution": "The crystal's structure or ground state is in some doubt; see the notes after the results.", "structure": {"cell": {"a": 9.077, "b": 10.039, "c": 9.875, "alpha": 61.51, "beta": 76.56, "gamma": 86.47}, "sites": [["Eu", "2i", 0.1516, 0.1177, 0.0344], ["C", "2i", 0.0841, 0.2303, 0.722], ["C", "2i", 0.1074, 0.2738, 0.5478], ["C", "2i", 0.2273, 0.84, 0.9235], ["C", "2i", 0.2486, 0.5204, 0.8998], ["C", "2i", 0.3604, 0.7467, 0.8997], ["C", "2i", 0.3652, 0.4093, 0.4256], ["O", "2i", 0.0011, 0.1128, 0.8217], ["O", "2i", 0.0604, 0.1096, 0.2926], ["O", "2i", 0.0968, 0.7913, 0.9402], ["O", "2i", 0.1535, 0.3067, 0.76], ["O", "2i", 0.2635, 0.9602, 0.9203], ["O", "2i", 0.3168, 0.9446, 0.2087], ["O", "2i", 0.4185, 0.1938, 0.9], ["N", "2i", 0.1663, 0.5463, 0.3874], ["N", "2i", 0.2161, 0.5877, 0.7559], ["N", "2i", 0.2125, 0.4033, 0.4485], ["N", "2i", 0.2293, 0.3731, 0.0046], ["N", "2i", 0.2876, 0.3556, 0.1263], ["N", "2i", 0.287, 0.6335, 0.3298], ["N", "2i", 0.3167, 0.5895, 0.9591], ["N", "2i", 0.3383, 0.483, 0.1019], ["N", "2i", 0.4132, 0.5551, 0.3508], ["N", "2i", 0.4495, 0.2884, 0.4741], ["H", "2i", -0.0005, 0.2993, 0.5132], ["H", "2i", 0.0459, 0.9195, 0.6512], ["H", "2i", 0.1228, 0.0698, 0.3705], ["H", "2i", 0.1518, 0.1773, 0.5319], ["H", "2i", 0.1615, 0.5179, 0.7333], ["H", "2i", 0.1873, 0.6973, 0.7126], ["H", "2i", 0.321, 0.9533, 0.3024], ["H", "2i", 0.2944, 0.8348, 0.2494], ["H", "2i", 0.4125, 0.7985, 0.7729], ["H", "2i", 0.4517, 0.292, 0.8046], ["H", "2i", 0.4445, 0.7509, 0.9605], ["H", "2i", 0.4077, 0.1867, 0.4964], ["H", "2i", 0.4717, 0.1178, 0.8763], ["H", "2i", 0.437, 0.6904, 0.5681], ["Cl", "2i", 0.2802, 0.9624, 0.5211]], "relaxed_in": "r²SCAN+rVV10", "starting_structure": "a measured one from the Crystallography Open Database"}, "values": {"sites": {"Eu": {"isomer_shift_mm_per_s": 0.6, "quadrupole_coupling_mm_per_s": null}}}, "ground_state": {"method": "r²SCAN+rVV10", "program": "dft", "energy_above_hull_meV_per_atom": 187, "magnetic_order": "antiferromagnetic"}, "notes_on_the_results": {"notes": ["At Eu the calculation gives a quadrupole coupling eQVzz of +16.02 mm/s, from Vzz = +12.7 at 67° to its shortest bond (to O) and η = 0.26, with Vzz in 10²¹ V/m².", "No quadrupole coupling is given as a value, since the f shell isn't half full, and this calculation can't be relied on for which of its orbitals are filled.", "No hyperfine field is given, since in our tests at Eu and Gd its contact part was 3 to 8 times the whole measured field.", "The remaining notes are on the crystal's structure and ground state.", "Its volume ends 6% smaller than in the measured structure from which it began. The calculation leaves out thermal and zero-point expansion.", "Its Eu has a moment of about 6 μB, which marks it as trivalent, or nearly so. The real trivalent ion has no moment in its ground state, since its orbital moment, which is left out here, cancels its spin. r²SCAN+rVV10 also puts its one empty majority-spin 4f level at or just above the Fermi level, which closes any real gap or makes it far too narrow."]}, "run_times": {"this_property": ["r²SCAN+rVV10 single point with electric field gradients (78 atoms, 60 k-points, spin-polarised): 9.6 min on 16 vCPUs (Intel Xeon)."]}}